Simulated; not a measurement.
{"formula": "GeSiO4", "space_group": "P3_121", "property": "surface energy and band edges", "of": {"face": "(0 1 -1 2)", "termination": "O, with O at 0.74 Å beneath it as cut"}, "method": {"name": "r²SCAN on a slab, with HSE06 for the band edges that are marked so", "program": "dft", "known_error": "In our tests on ten faces, ionisation energies were on average 0.4 eV off in HSE06 and 0.8 in r²SCAN, and up to 1.1 and 1.7 too low (MgO), and seven faces' affinities 0.3 and 0.4 eV off on average, and up to 0.9 and 1.2; the surface energy is untested."}, "notes": ["The band edges are the crystal's own, and leave out the face's states in the gap.", "The cut isn't flat, but goes round some atoms.", "The cut breaks 5.8 Ge–O (1.73 to 1.74 Å) bonds per nm², for the two new faces together.", "The slab is bare and stoichiometric. A learned potential (PET-OMat) chose its cut and starting positions, from which r²SCAN relaxed it, with its middle held. A reconstruction may have been missed.", "The remaining notes are on the crystal's structure and ground state.", "The gap in r²SCAN is typically 20 to 30% too narrow, by our tests."], "caution": "Some of these results are doubtful; see the notes after them.", "values": {"surface_energy_J_per_m2": 0.93, "ionisation_energy_eV": 8.47, "electron_affinity_eV": 3.2, "ionisation_energy_hse06_eV": 9.35, "electron_affinity_hse06_eV": 2.84, "gap_at_face_eV": 4.95, "empty_surface_states_below_conduction_bottom_eV": 0.32, "tensile_surface_stress_averaged_over_directions_N_per_m": 0.2, "outer_atoms_move_out_from_slab_middle_A": {"O": -0.95}}, "structure": {"cell": {"a": 4.95, "c": 11.063}, "sites": [["Ge", "3a", 0.4577, 0, "1/3"], ["Si", "3b", 0.4588, 0, "5/6"], ["O", "6c", 0.1063, 0.7015, 0.2791], ["O", "6c", 0.1254, 0.7195, 0.7867]], "relaxed_in": "r²SCAN", "starting_structure": "an ordered model of a disordered alloy, made by putting other elements into a structure from the Materials Project or the Crystallography Open Database and relaxing it with the learned potential PET-OMat", "slab": {"atoms": 108, "thickness_A": 20.3, "surface_cell": {"a": 4.95, "b": 14.0, "gamma": 90.0}}}, "ground_state": {"method": "r²SCAN", "program": "dft", "energy_above_hull_meV_per_atom": 41, "magnetic_order": "none"}, "notes_on_the_results": {"notes": ["Relaxing forms new Ge–O bonds of 1.79 Å in place of severed ones.", "It moves O atoms by up to 1.8 Å, so the values are of a face that has rearranged, and may no longer end as it was cut.", "The surface energy isn't converged with thickness: a thinner slab gives 1.02 J/m².", "The gap at the face isn't converged with thickness: a thinner slab's is at most 4.60 eV."]}, "run_times": {"this_property": ["The learned potential PET-OMat, first guess at the structure, which DFT may not use (18 atoms): 8 s on 4 vCPUs (AMD EPYC).", "The learned potential PET-OMat, screening and relaxations of candidate slabs, 4 runs: from 69 s (at most 128 atoms, 1 face) to 9.0 min (at most 128 atoms, 12 faces) on 16 vCPUs (AMD EPYC), summing to 22 min.", "r²SCAN relaxation in a fixed cell, 8 runs (cell with vacuum): from 12 s (18 atoms, 16 k-points, 7 steps) to 2.8 min (180 atoms, 4 k-points, 8 steps) on 16 vCPUs (AMD EPYC), summing to 10 min.", "r²SCAN single point, 11 runs (cell with vacuum): from 14 s (72 atoms, 3 k-points) to 1.9 min (180 atoms, 5 k-points) on 16 vCPUs (AMD EPYC), summing to 8.1 min.", "r²SCAN single point, 5 runs: from 10 s (18 atoms, 75 k-points) to 40 s (36 atoms, 35 k-points) on 4 vCPUs (AMD EPYC), summing to 1.8 min.", "r²SCAN single point with band energies, 4 runs (cell with vacuum): from 46 s (36 atoms, 25 k-points, bands at 38 k-points) to 4.8 min (180 atoms, 5 k-points, bands at 13 k-points) on 16 vCPUs (AMD EPYC), summing to 12 min.", "r²SCAN single point with band energies (18 atoms, 36 k-points, bands at 1 k-point): 8 s on 4 vCPUs (AMD EPYC).", "HSE06 single point with band energies (18 atoms, 36 k-points, bands at 1 k-point): 23 s on 16 vCPUs (AMD EPYC).", "HSE06 single point, 2 runs (cell with vacuum): 82 s (18 atoms, 9 k-points) and 29 min (72 atoms, 3 k-points) on 16 vCPUs (AMD EPYC).", "HSE06 single point, 2 runs (108 atoms, 3 k-points, cell with vacuum): 57 to 60 min each on 32 vCPUs (AMD EPYC).", "Together these used 85 vCPU-hours.", "These runs were for 4 cuts of its faces together."]}}